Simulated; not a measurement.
{"material": "amorphous SiO₂/largely crystalline HfO₂ with an oxide layer of 75% Ca and 25% Nb", "family": "dipole layers between amorphous silica and largely crystalline hafnia", "design": {"dopant": "Nb", "codopant": "Ca", "share": 75}, "added_cations_1e14_per_cm2": {"Ca": 5.44, "Nb": 1.81}, "method": "Learned potentials made this structure. NEP89 quenched the two films, and PET-MAD relaxed them, and then, with every mass set to 25 u, melted the middle of the stack at 5000 K, held it at 3200 K for 4.5 ps, cooled it to 1400 K in 9 ps and then to 100 K, and relaxed it. r²SCAN at 500 eV (PAW, Γ point, dipole correction) then relaxed it for up to 12 steps, towards 0.12 eV/Å. Atoms tagged 0 stayed where the potentials put them, and those tagged 2 moved as one body. The undoped stacks' and crystalline oxides' values were calculated beforehand in the DFT code, with the same PAW files. A threshold shift is the vacuum step of a blank, which is the same stack with a layer of HfO₂, less this stack's.", "check_against_measurements": "This method missed its check: for six elements, differences between mean shifts were 0.32 V off, where 0.25 was allowed and predicting no change gives 0.44. That supports a large change's direction, and not its size. The other quantities are unchecked. No measured shift was compared for Ca. No measured shift was compared for Nb.", "limits": "There is no silicon channel, gate metal or fixed charge, and the layer was put at the interface by hand. The potentials have no explicit long-range electrostatics. PET-MAD's energies favour large dipoles more than r²SCAN's do, so it probably exaggerates differences between layers. The slab's free faces can set its gap. The melt's height is fixed by an assumed volume for each oxide, which the added thickness mostly repeats.", "note": "This is one small glass. Its step scatters from glass to glass by 0.6 to 1.2 V, depending on the layer, so only the mean of many is a prediction. A state's shares are as the DFT code divides it among the atoms, and another division would give other shares.", "zero_of_the_shifts": "The blank only adds HfO₂ to HfO₂, which should shift nothing, yet its vacuum step lies 0.26 ± 0.05 V from that of the stack with no layer, for an unknown cause. So the zero of these shifts is unsure by about that much, and those from the blank were mostly more negative than the measured ones.", "threshold_shift_of_all_cells_V": {"mean": -0.777, "standard_error": 0.077, "cells": 128, "mean_from_the_stack_with_no_layer": -0.513}, "r2SCAN": {"vacuum_step_hafnia_less_silica_eV": -2.896, "slab_gap_eV": 1.577, "highest_filled_state_shares": {"Si": 0.04, "O": 0.94, "Hf": 0.0, "Nb": 0.0, "Ca": 0.02}, "lowest_empty_state_shares": {"Si": 0.02, "O": 0.31, "Hf": 0.02, "Nb": 0.65, "Ca": 0.0}, "threshold_shift_V": 1.291, "largest_force_left_eV_per_angstrom": 1.01, "dopants": {"Ca": {"effective_coordination_number": 4.67, "oxygen_bond_angstrom": 2.298, "share_of_its_oxygens_on_Si": 0.5, "share_of_its_oxygens_on_Hf": 0.46}, "Nb": {"effective_coordination_number": 4.46, "oxygen_bond_angstrom": 1.907, "share_of_its_oxygens_on_Si": 0.5, "share_of_its_oxygens_on_Hf": 0.4}}, "Si_O_Si_bridges": 40, "oxygens_on_one_Si": 16, "O_O_bonds": 0}, "structure_from_the_learned_potentials": {"cell_angstrom": [10.5, 10.5, 29.0], "elements": "Si Si O O Si O O Si O Si Si Si O O O O Si Si O O O O Si O O O O O Si O Si O O O O O Si O Si O Si O O O O O O O O O Si O Si Si Si Si O Si O O O O O Si Si O O O O O O Si O Hf O Hf O O O O O O O O O Hf O Hf Hf O O O O O O Hf Hf O Hf Hf O O O O O O Hf Hf O Hf Hf Hf O O Hf O Hf O O Hf O Hf O O Hf Hf O Hf O O O O O O Hf O O O O Hf O Hf O O O Nb Nb O Ca O Ca O O Ca O O O O Ca Ca O O Ca", "tags": "0110000100011010001011010101101001010110101110000001011100011110110101012221211111212112122112121111211222211121222122222222121122211122112211111111111111111111111", "positions_angstrom": [[4.136, 7.156, 6.365], [6.024, 0.237, 14.42], [9.229, 5.568, 11.019], [8.192, 3.64, 8.684], [0.783, 10.255, 6.017], [3.46, 0.611, 9.049], [5.888, 6.121, 8.584], [4.097, 6.436, 11.735], [10.328, 5.417, 7.962], [1.398, 2.364, 6.511], [1.23, 7.497, 5.936], [5.79, 5.386, 14.2], [9.095, 8.637, 14.638], [1.045, 3.868, 6.087], [2.673, 2.978, 9.946], [9.166, 0.664, 8.882], [3.33, 0.616, 7.442], [4.938, 7.411, 8.981], [2.89, 7.084, 12.589], [4.761, 0.127, 6.903], [2.141, 1.288, 14.019], [9.831, 0.988, 15.089], [5.347, 4.935, 7.562], [3.308, 1.308, 11.635], [4.253, 4.158, 8.471], [6.826, 4.217, 13.796], [7.31, 9.97, 7.118], [9.531, 7.604, 9.332], [10.245, 7.453, 14.941], [4.71, 5.647, 6.246], [0.143, 4.787, 10.777], [0.608, 2.029, 7.892], [0.932, 1.259, 5.382], [0.976, 0.972, 10.215], [3.703, 7.352, 7.924], [3.593, 5.083, 11.032], [5.804, 9.42, 7.187], [5.37, 3.292, 10.723], [0.564, 4.76, 13.861], [8.168, 1.87, 6.737], [10.342, 1.833, 9.297], [9.794, 10.191, 6.614], [3.591, 6.963, 16.619], [6.976, 1.319, 13.696], [3.112, 8.858, 14.649], [0.265, 6.257, 5.493], [1.03, 7.616, 7.566], [5.348, 8.243, 6.118], [2.071, 10.156, 7.036], [5.714, 8.797, 8.69], [7.937, 3.423, 7.11], [10.346, 3.258, 10.172], [8.584, 0.428, 7.361], [2.559, 1.394, 10.17], [4.026, 3.866, 10.043], [2.286, 8.32, 13.369], [6.418, 3.913, 6.933], [10.377, 4.962, 6.4], [2.784, 7.264, 5.508], [4.44, 7.437, 10.52], [1.93, 5.081, 14.626], [1.024, 5.947, 9.977], [7.172, 6.943, 10.597], [0.256, 6.779, 8.731], [3.093, 0.455, 12.981], [4.572, 4.657, 14.984], [2.973, 2.084, 6.812], [0.741, 8.133, 13.728], [0.846, 8.879, 5.166], [10.464, 3.337, 14.445], [8.918, 4.305, 6.155], [8.708, 7.219, 10.742], [3.433, 0.142, 23.77], [10.053, 7.14, 22.306], [5.919, 1.891, 22.006], [8.211, 5.371, 19.678], [5.916, 5.39, 22.013], [4.255, 7.292, 19.981], [7.137, 2.038, 17.958], [9.781, 3.562, 20.109], [4.531, 1.836, 18.142], [0.898, 7.68, 16.146], [0.668, 8.888, 22.014], [1.52, 5.537, 17.906], [0.665, 5.391, 22.02], [0.009, 7.023, 17.96], [9.189, 8.278, 11.805], [2.14, 1.891, 23.398], [5.842, 0.289, 17.918], [8.681, 3.639, 23.775], [8.642, 1.896, 21.811], [5.268, 6.098, 12.818], [9.763, 0.154, 20.177], [3.395, 1.897, 21.814], [6.453, 6.522, 15.216], [10.052, 3.64, 22.303], [3.338, 1.89, 19.759], [2.295, 9.665, 12.431], [0.455, 3.721, 18.363], [8.456, 1.88, 19.628], [5.918, 8.889, 22.011], [9.619, 8.979, 18.146], [4.269, 4.661, 17.825], [3.393, 8.888, 21.818], [3.431, 3.64, 23.773], [8.639, 5.389, 21.818], [2.139, 5.389, 23.403], [3.334, 9.049, 19.724], [4.198, 9.376, 17.853], [8.371, 8.823, 19.757], [2.138, 8.889, 23.401], [0.456, 10.466, 18.464], [8.681, 0.143, 23.765], [8.68, 7.14, 23.776], [7.388, 8.888, 23.399], [9.846, 7.101, 20.017], [10.056, 0.14, 22.298], [6.24, 3.639, 23.824], [3.39, 5.389, 21.816], [7.39, 1.891, 23.395], [3.43, 7.139, 23.771], [4.806, 0.141, 22.3], [6.242, 0.142, 23.824], [0.99, 3.638, 23.83], [3.045, 5.086, 16.274], [7.388, 5.389, 23.401], [6.87, 5.175, 18.142], [5.824, 3.54, 18.551], [0.993, 0.141, 23.824], [0.99, 7.142, 23.834], [6.24, 7.141, 23.827], [10.029, 1.809, 18.129], [4.598, 0.117, 20.16], [2.032, 0.302, 19.641], [4.802, 3.64, 22.299], [8.642, 8.886, 21.816], [7.267, 3.536, 20.048], [1.697, 8.48, 18.509], [0.668, 1.892, 22.011], [4.802, 7.138, 22.3], [7.28, 10.496, 19.413], [2.691, 8.719, 16.562], [7.242, 7.225, 19.686], [1.507, 0.184, 16.647], [5.778, 0.607, 15.966], [0.942, 1.716, 15.428], [7.498, 8.041, 15.604], [6.574, 9.216, 14.374], [5.513, 6.936, 18.031], [4.596, 3.528, 20.204], [5.336, 2.723, 12.824], [9.544, 5.206, 18.156], [0.778, 4.564, 12.266], [7.211, 4.743, 10.243], [6.841, 8.787, 17.16], [10.029, 5.96, 14.278], [1.95, 3.294, 19.546], [4.594, 0.442, 13.586], [8.25, 2.786, 14.818], [9.815, 9.864, 12.887], [1.537, 3.102, 16.651], [9.077, 7.058, 16.36], [3.061, 5.318, 19.648]]}, "structure_after_r2SCAN": {"cell_angstrom": [10.5, 10.5, 29.0], "elements": "Si Si O O Si O O Si O Si Si Si O O O O Si Si O O O O Si O O O O O Si O Si O O O O O Si O Si O Si O O O O O O O O O Si O Si Si Si Si O Si O O O O O Si Si O O O O O O Si O Hf O Hf O O O O O O O O O Hf O Hf Hf O O O O O O Hf Hf O Hf Hf O O O O O O Hf Hf O Hf Hf Hf O O Hf O Hf O O Hf O Hf O O Hf Hf O Hf O O O O O O Hf O O O O Hf O Hf O O O Nb Nb O Ca O Ca O O Ca O O O O Ca Ca O O Ca", "tags": "0110000100011010001011010101101001010110101110000001011100011110110101012221211111212112122112121111211222211121222122222222121122211122112211111111111111111111111", "positions_angstrom": [[4.136, 7.156, 6.365], [6.08, -0.252, 14.298], [9.197, 5.509, 11.0], [8.192, 3.64, 8.684], [0.783, 10.255, 6.017], [3.46, 0.611, 9.049], [5.888, 6.121, 8.584], [4.198, 6.24, 11.689], [10.328, 5.417, 7.962], [1.398, 2.364, 6.511], [1.23, 7.497, 5.936], [5.709, 4.877, 14.033], [9.108, 8.159, 14.727], [1.045, 3.868, 6.087], [2.649, 2.906, 9.959], [9.166, 0.664, 8.882], [3.33, 0.616, 7.442], [4.938, 7.411, 8.981], [3.124, 6.8, 12.752], [4.761, 0.127, 6.903], [2.129, 0.892, 14.026], [9.678, 0.585, 15.06], [5.347, 4.935, 7.562], [3.322, 1.174, 11.64], [4.253, 4.158, 8.471], [6.611, 3.558, 13.717], [7.31, 9.97, 7.118], [9.545, 7.6, 9.355], [10.36, 7.138, 14.658], [4.71, 5.647, 6.246], [0.108, 4.721, 10.746], [0.608, 2.029, 7.892], [0.932, 1.259, 5.382], [0.975, 0.913, 10.206], [3.703, 7.352, 7.924], [3.53, 5.016, 10.924], [5.804, 9.42, 7.187], [5.368, 3.208, 10.624], [0.383, 4.374, 13.821], [8.168, 1.87, 6.737], [10.362, 1.785, 9.291], [9.794, 10.191, 6.614], [3.459, 6.56, 16.586], [7.172, 0.682, 13.51], [3.053, 8.646, 14.692], [0.265, 6.257, 5.493], [1.03, 7.616, 7.566], [5.348, 8.243, 6.118], [2.071, 10.156, 7.036], [5.714, 8.797, 8.69], [7.937, 3.423, 7.11], [10.305, 3.195, 10.154], [8.584, 0.428, 7.361], [2.541, 1.329, 10.182], [4.002, 3.786, 10.007], [2.387, 8.084, 13.31], [6.418, 3.913, 6.933], [10.377, 4.962, 6.4], [2.784, 7.264, 5.508], [4.484, 7.35, 10.542], [1.699, 4.655, 14.683], [0.993, 5.909, 9.99], [7.188, 6.971, 10.584], [0.256, 6.779, 8.731], [3.142, 0.215, 12.93], [4.417, 4.39, 14.869], [2.973, 2.084, 6.812], [0.834, 7.807, 13.564], [0.846, 8.879, 5.166], [10.254, 2.943, 14.336], [8.918, 4.305, 6.155], [8.731, 7.176, 10.75], [3.231, -0.384, 23.727], [9.851, 6.614, 22.264], [5.717, 1.364, 21.964], [8.049, 4.862, 19.632], [5.715, 4.864, 21.971], [4.081, 6.786, 19.934], [7.026, 1.559, 17.885], [9.621, 3.045, 20.081], [4.419, 1.28, 18.088], [0.717, 7.229, 16.069], [0.466, 8.362, 21.971], [1.364, 5.047, 17.861], [0.463, 4.865, 21.977], [-0.169, 6.514, 17.882], [9.249, 8.149, 11.87], [1.938, 1.365, 23.356], [5.779, -0.23, 17.751], [8.479, 3.113, 23.732], [8.44, 1.37, 21.768], [5.414, 5.662, 12.618], [9.579, -0.363, 20.139], [3.193, 1.371, 21.772], [6.469, 5.964, 15.037], [9.85, 3.114, 22.261], [3.204, 1.354, 19.706], [2.59, 9.335, 12.294], [0.312, 3.217, 18.325], [8.303, 1.379, 19.576], [5.716, 8.363, 21.968], [9.468, 8.491, 18.116], [4.119, 4.145, 17.75], [3.191, 8.362, 21.775], [3.229, 3.114, 23.73], [8.437, 4.863, 21.775], [1.937, 4.863, 23.36], [3.168, 8.551, 19.67], [4.037, 8.961, 17.806], [8.208, 8.313, 19.704], [1.937, 8.362, 23.359], [0.289, 9.972, 18.419], [8.48, -0.383, 23.722], [8.478, 6.614, 23.734], [7.186, 8.362, 23.356], [9.662, 6.592, 19.967], [9.854, -0.386, 22.255], [6.038, 3.113, 23.781], [3.188, 4.863, 21.774], [7.188, 1.365, 23.352], [3.228, 6.613, 23.729], [4.604, -0.385, 22.257], [6.04, -0.384, 23.782], [0.788, 3.112, 23.788], [2.962, 4.7, 16.186], [7.186, 4.863, 23.359], [6.705, 4.663, 18.111], [5.668, 3.017, 18.502], [0.791, -0.385, 23.782], [0.788, 6.616, 23.791], [6.038, 6.614, 23.784], [9.858, 1.31, 18.109], [4.398, -0.399, 20.168], [1.862, -0.199, 19.596], [4.6, 3.114, 22.256], [8.44, 8.36, 21.773], [7.1, 3.02, 20.006], [1.528, 8.008, 18.452], [0.466, 1.366, 21.968], [4.601, 6.612, 22.258], [7.108, 9.985, 19.321], [2.535, 8.296, 16.535], [7.077, 6.717, 19.648], [1.324, -0.274, 16.596], [5.91, 0.252, 15.817], [0.824, 1.259, 15.361], [7.469, 7.452, 15.612], [6.637, 8.751, 14.276], [5.372, 6.454, 18.012], [4.43, 3.005, 20.151], [5.703, 1.981, 12.234], [9.392, 4.664, 18.131], [0.697, 4.395, 12.242], [7.164, 4.778, 10.218], [6.604, 8.293, 17.068], [9.883, 5.632, 14.254], [1.815, 2.762, 19.471], [4.685, 0.134, 13.478], [8.069, 2.333, 14.941], [8.871, 9.775, 13.107], [1.328, 2.592, 16.594], [8.764, 6.538, 16.556], [2.918, 4.788, 19.583]]}, "run_times": ["melt and quench of 2 cells with the learned potential PET-MAD, 64 runs (163 atoms): 3,437 to 7,328 s each on 4 vCPUs (AMD EPYC).", "r²SCAN relaxation, 128 runs (163 atoms): 124 to 927 s each on 16 vCPUs (AMD EPYC, Intel Xeon).", "HSE06 single point, 4 runs (163 atoms): 582 to 1,084 s each on 16 vCPUs (AMD EPYC, Intel Xeon)."]}